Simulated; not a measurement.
{"material": "amorphous Si₆₇Ge₂₆Al₇ oxide", "family": "silicate glasses and oxynitrides", "design": {"base": "Si", "second": "Al", "second_percent": 7, "third": "Ge", "third_percent": 26, "fourth": null, "fourth_percent": 0, "nitrogen": 0}, "nominal_atomic_percent": {"Al": 2.36, "Ge": 8.77, "O": 66.27, "Si": 22.6}, "method": "One cell of this glass, which learned potentials quenched from the melt and DFT then relaxed. One cell's values scatter about the glass's. Springs kept the hot anions from pairing. So fast a quench leaves more disorder than a real glass has, and the composition may really crystallise or unmix. VASP then calculated the cells in r²SCAN+rVV10 at one k-point, without spin. A cell counts as relaxed if no force is over 0.15 eV/Å. A learned potential proposes how the ions follow a strain or a field, and directions in which it slides are pinned. That can leave one cell's modulus a fifth too high. The moduli are Voigt's averages, an upper bound. Neighbours are counted within 1.32 times the cation's usual distance to its three nearest anions, and their means are over the cations. The mean bond length averages each kind of bond's median. The formation energy is from the elements' crystals and molecules, whose runs had their own cutoff and k-meshes, with no correction. The electrons' responses are plain r²SCAN's. The spectrum is of independent electrons on a finer mesh, with the empty bands raised by HSE06's shift. Tauc's line is fitted where α is 30,000 to 100,000 per cm, and no gap is given where it ends well below the cells' lowest transitions. The index is at 633 nm, from ε∞ in a finite field, with that spectrum's dispersion.", "check_against_measurements": {"summary": "Against measurements on dense films and bulk glasses of oxides and oxynitrides, this method's mean error, and its root-mean-square error in a change, were: density 1% low and 5% (45 cases); Young's modulus 18% low and 21% (29 cases); index 1% high and 3% (34 cases); dielectric constant κ 3% low and 37% (76 cases); Tauc gap 13% low and 23% (31 cases, and 1 with no value). Over amorphous materials of all sorts, they were 1% high and 2% for 50 bond lengths, and 1% high and 13% for 53 coordination numbers. No formation energy or thermal conductivity was compared.", "properties": {"density": {"bar": "met", "least_change_taken_as_resolved": "12%"}, "Young's modulus": {"bar": "missed, with an error in a change of 21% (23% among films), against a bar of 11% and 64% for predicting no change", "least_change_taken_as_resolved": "26%"}, "refractive index": {"bar": "missed, with an error in a change of 4.1% among films, against a bar of 3.5% and 19% for predicting no change", "least_change_taken_as_resolved": "7%"}, "dielectric constant κ": {"bar": "missed, with an error in a change of 37% (45% among films), against a bar of 15% and 90% for predicting no change", "least_change_taken_as_resolved": "45%"}, "Tauc gap": {"bar": "missed, with an error in a change of 23%, against a bar of 9% and 39% for predicting no change", "least_change_taken_as_resolved": "26%"}, "mean bond length": {"bar": "missed, with an error in a change of 2.7% among films, against a bar of 2% and 22% for predicting no change", "least_change_taken_as_resolved": "4%"}, "mean coordination number": {"bar": "missed, with an error in a change of 13% (15% among films), against a bar of 10% and 69% for predicting no change", "least_change_taken_as_resolved": "17%"}}}, "atoms_in_the_cell": {"Al": 2, "Ge": 9, "O": 67, "Si": 23}, "density_g_per_cm3": 2.501, "youngs_modulus_gpa": 54.914, "mean_coordination": 4.0, "mean_bond_length_angstrom": 1.662, "formation_energy_ev_per_atom": -2.627, "bulk_modulus_gpa": 31.641, "shear_modulus_gpa": 22.678, "failures": [], "structure_from_the_learned_potential": {"cubic_cell_side_angstrom": 11.733, "positions_angstrom": {"Al": [[3.299, 0.193, 5.362], [0.439, 4.432, 4.639]], "Ge": [[10.025, 3.892, 2.367], [7.465, 11.247, 8.066], [8.868, 4.442, 7.342], [1.492, 4.992, 1.902], [9.318, 7.457, 6.559], [11.247, 9.197, 8.419], [5.817, 10.244, 5.902], [0.933, 0.316, 7.606], [6.743, 4.398, 3.232]], "O": [[11.403, 4.923, 1.361], [11.279, 1.282, 7.167], [11.074, 3.475, 3.603], [8.476, 4.507, 2.872], [5.838, 11.561, 8.655], [9.747, 8.713, 7.671], [11.07, 7.391, 2.82], [1.753, 4.872, 3.552], [6.45, 2.295, 9.398], [7.627, 7.297, 6.15], [5.2, 6.377, 6.574], [11.18, 7.353, 0.251], [3.08, 8.582, 2.905], [3.508, 8.461, 0.393], [8.394, 0.995, 8.19], [7.278, 4.694, 6.675], [1.636, 5.465, 8.367], [10.509, 9.7, 9.944], [1.334, 0.697, 9.298], [3.877, 1.497, 9.216], [0.724, 3.406, 5.979], [5.317, 7.394, 1.932], [9.773, 2.852, 1.017], [4.71, 3.141, 11.512], [6.454, 5.642, 4.384], [9.159, 0.384, 1.248], [6.058, 0.352, 3.153], [9.419, 5.516, 11.446], [3.391, 7.854, 5.326], [5.13, 10.005, 1.853], [5.177, 8.988, 6.929], [1.96, 3.268, 9.774], [5.822, 4.791, 1.807], [7.936, 9.96, 9.089], [2.244, 0.726, 6.614], [6.878, 6.336, 11.715], [0.43, 10.382, 7.563], [8.637, 7.788, 10.377], [8.84, 7.493, 1.307], [5.573, 0.693, 11.165], [3.707, 1.418, 4.121], [11.47, 3.587, 8.419], [1.932, 6.411, 1.047], [6.022, 2.88, 3.725], [0.184, 5.112, 10.523], [2.317, 7.094, 10.279], [7.753, 10.238, 2.376], [3.213, 7.531, 7.898], [9.701, 5.975, 7.449], [11.556, 5.993, 5.028], [6.034, 9.633, 4.27], [2.371, 3.651, 1.221], [2.617, 1.494, 11.516], [8.732, 1.688, 10.659], [0.571, 7.83, 8.507], [4.29, 5.978, 11.715], [9.827, 3.347, 6.391], [10.097, 8.07, 5.128], [8.43, 10.097, 11.56], [4.917, 11.684, 5.957], [7.442, 10.642, 6.453], [2.721, 10.409, 4.743], [8.633, 3.639, 8.878], [0.974, 8.415, 4.541], [7.183, 2.223, 0.947], [10.261, 9.649, 1.621], [4.565, 1.846, 1.689]], "Si": [[11.419, 7.454, 4.418], [4.257, 8.645, 1.828], [6.643, 6.011, 5.956], [8.4, 6.8, 11.627], [5.59, 6.141, 0.941], [2.525, 8.875, 4.408], [11.01, 5.763, 11.651], [8.718, 1.747, 0.524], [6.254, 10.488, 2.922], [8.073, 2.182, 9.252], [10.372, 8.029, 1.538], [8.907, 10.514, 1.295], [2.419, 1.713, 9.888], [8.918, 9.386, 10.195], [5.71, 1.981, 0.381], [3.009, 6.985, 11.691], [5.069, 1.613, 3.362], [1.943, 7.017, 8.716], [5.382, 1.064, 9.552], [11.302, 2.881, 6.941], [0.876, 4.348, 9.241], [4.246, 7.695, 6.669], [3.386, 2.629, 0.618]]}}, "structure_relaxed_by_dft": {"cubic_cell_side_angstrom": 11.722, "positions_angstrom": {"Al": [[3.303, 0.199, 5.362], [0.447, 4.447, 4.658]], "Ge": [[10.027, 3.902, 2.37], [7.477, 11.244, 8.049], [8.86, 4.453, 7.333], [1.491, 5.001, 1.918], [9.301, 7.469, 6.534], [11.234, 9.183, 8.416], [5.813, 10.234, 5.899], [0.933, 0.317, 7.604], [6.731, 4.396, 3.228]], "O": [[11.39, 4.918, 1.358], [11.262, 1.272, 7.156], [11.07, 3.503, 3.622], [8.464, 4.511, 2.862], [5.846, 11.549, 8.639], [9.739, 8.733, 7.637], [11.07, 7.356, 2.81], [1.757, 4.906, 3.572], [6.452, 2.294, 9.391], [7.607, 7.308, 6.131], [5.187, 6.377, 6.567], [11.165, 7.34, 0.239], [3.083, 8.583, 2.897], [3.504, 8.457, 0.381], [8.403, 1.008, 8.172], [7.275, 4.698, 6.647], [1.634, 5.446, 8.352], [10.5, 9.667, 9.946], [1.33, 0.694, 9.297], [3.878, 1.482, 9.228], [0.729, 3.405, 5.987], [5.311, 7.385, 1.914], [9.783, 2.842, 1.036], [4.708, 3.144, 11.511], [6.441, 5.653, 4.369], [9.15, 0.378, 1.248], [6.06, 0.348, 3.147], [9.41, 5.493, 11.422], [3.381, 7.848, 5.318], [5.129, 10.001, 1.843], [5.157, 8.988, 6.929], [1.97, 3.26, 9.764], [5.791, 4.775, 1.808], [7.936, 9.953, 9.075], [2.251, 0.726, 6.62], [6.866, 6.301, 11.7], [0.444, 10.365, 7.572], [8.615, 7.769, 10.36], [8.832, 7.466, 1.303], [5.582, 0.693, 11.161], [3.699, 1.411, 4.115], [11.45, 3.572, 8.417], [1.921, 6.415, 1.045], [6.026, 2.872, 3.729], [0.197, 5.092, 10.516], [2.29, 7.088, 10.264], [7.748, 10.216, 2.378], [3.197, 7.529, 7.889], [9.689, 5.992, 7.439], [11.553, 6.006, 5.054], [6.02, 9.616, 4.267], [2.368, 3.65, 1.244], [2.611, 1.494, 11.522], [8.734, 1.698, 10.65], [0.551, 7.8, 8.475], [4.268, 5.967, 11.695], [9.811, 3.345, 6.384], [10.073, 8.074, 5.093], [8.421, 10.075, 11.554], [4.927, 11.687, 5.947], [7.447, 10.627, 6.437], [2.73, 10.404, 4.745], [8.623, 3.655, 8.872], [0.967, 8.425, 4.525], [7.185, 2.227, 0.956], [10.255, 9.626, 1.626], [4.564, 1.846, 1.699]], "Si": [[11.41, 7.454, 4.408], [4.256, 8.641, 1.814], [6.629, 6.017, 5.942], [8.387, 6.773, 11.61], [5.571, 6.121, 0.929], [2.523, 8.873, 4.396], [11.001, 5.748, 11.631], [8.72, 1.748, 0.529], [6.252, 10.472, 2.919], [8.076, 2.19, 9.243], [10.366, 8.007, 1.535], [8.904, 10.497, 1.298], [2.419, 1.704, 9.894], [8.903, 9.365, 10.187], [5.712, 1.984, 0.39], [2.994, 6.984, 11.671], [5.069, 1.606, 3.367], [1.93, 7.0, 8.701], [5.389, 1.058, 9.546], [11.286, 2.875, 6.935], [0.878, 4.33, 9.231], [4.232, 7.689, 6.664], [3.385, 2.631, 0.634]]}}, "run_times": ["melt and quench on the learned potential PET-MAD-S 1.6 (with VASP's single points, to correct its pressure), 6 runs (100 to 101 atoms): 7,883 to 13,337 s each on 4 vCPUs (AMD EPYC).", "r²SCAN+rVV10 relaxation in VASP, 6 runs (100 to 101 atoms): 279 to 1,707 s each on 16 vCPUs (AMD EPYC, Intel Xeon).", "r²SCAN response to a field in VASP, 4 runs (100 to 101 atoms): 883 to 4,598 s each on 16 vCPUs (AMD EPYC).", "r²SCAN response to a field in VASP (again, by damped steps, as the Born charges had missed their sum rule), 4 runs (100 to 101 atoms): 1,575 to 2,971 s each on 16 vCPUs (AMD EPYC).", "r²SCAN+rVV10 force constants in VASP, 4 runs (100 to 101 atoms): 1,166 to 1,774 s each on 16 vCPUs (AMD EPYC).", "r²SCAN+rVV10 elastic constants in VASP, 6 runs (100 to 101 atoms): 966 to 3,306 s each on 16 vCPUs (AMD EPYC, Intel Xeon).", "HSE06 levels in VASP, 4 runs (100 to 101 atoms): 202 to 251 s each on 16 vCPUs (AMD EPYC, Intel Xeon).", "r²SCAN optical spectrum in VASP, 4 runs (100 to 101 atoms): 331 to 865 s each on 16 vCPUs (AMD EPYC, Intel Xeon)."]}